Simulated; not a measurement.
{"formula": "C12H8Br2N2O2Os", "space_group": "Pc", "property": "effective masses", "method": {"name": "r²SCAN+rVV10 without spin–orbit coupling or phonons, as the bare bands' conductivity masses, averaged over each edge's carriers at 300 K", "program": "The DFT code and BoltzTraP2 26.3.1"}, "notes": ["A carrier's mass is the harmonic mean over directions.", "The distance to the next band is the least at one k-point, among the states within 0.1 eV of the edge.", "Spin–orbit coupling on its heavy atoms can change the masses markedly.", "Values are capped at 50 mₑ. A heavier mass is only rough, and the interpolation's noise can make it far too light.", "Coordinates of k are in the reciprocal axes of the conventional cell.", "The remaining notes are on the crystal's structure and ground state.", "In a crystal of molecules, the gap in r²SCAN+rVV10 was typically 35 to 45% narrower than by G₀W₀ in our tests."], "values": {"electron_mass_mₑ": 5.9, "electron_masses_by_direction_mₑ": {"along b": 2.1, "at 9° from [10−1]": 36, "at 20° from [101]": "over 50"}, "electron_density_of_states_mass_mₑ": 8.0, "effective_density_of_conduction_states_at_300_K_per_cm3": 5.7e+20, "conduction_bottom_at": "zone-boundary point k = (0.5, 0.5, 0)", "distance_to_the_next_conduction_band_eV": 0.0, "hole_mass_mₑ": 4.3, "hole_masses_by_direction_mₑ": {"along c": 1.8, "along b": 7.0, "normal to the bc plane": "over 50"}, "hole_density_of_states_mass_mₑ": 5.8, "effective_density_of_valence_states_at_300_K_per_cm3": 3.5e+20, "valence_top_at": "Γ", "distance_to_the_next_valence_band_eV": 0.05}, "structure": {"cell": {"a": 8.197, "b": 6.894, "c": 13.334, "beta": 114}, "sites": [["N", "2a", 0, 0.0614, 0], ["N", "2a", 0.0081, 0.393, 0.9028], ["H", "2a", 0.1368, 0.1661, 0.6007], ["H", "2a", 0.1561, 0.3885, 0.3731], ["H", "2a", 0.5529, 0.1111, 0.8753], ["H", "2a", 0.5591, 0.3701, 0.8044], ["H", "2a", 0.5657, 0.1946, 0.472], ["H", "2a", 0.587, 0.3217, 0.2225], ["H", "2a", 0.8672, 0.3378, 0.5893], ["H", "2a", 0.8958, 0.1983, 0.2548], ["Os", "2a", 0.2275, 0.2203, 0.007], ["C", "2a", 0.0062, 0.1066, 0.5521], ["C", "2a", 0.0227, 0.4394, 0.3563], ["C", "2a", 0.3963, 0.0467, 0.0987], ["C", "2a", 0.4105, 0.3749, 1.0029], ["C", "2a", 0.6813, 0.0496, 0.9265], ["C", "2a", 0.6903, 0.4248, 0.8187], ["C", "2a", 0.6884, 0.1232, 0.4811], ["C", "2a", 0.7065, 0.4015, 0.2716], ["C", "2a", 0.839, 0.1403, 0.9376], ["C", "2a", 0.8433, 0.3238, 0.8841], ["C", "2a", 0.8535, 0.2025, 0.5454], ["C", "2a", 0.875, 0.333, 0.2896], ["O", "2a", 0.4982, 0.0635, 0.6554], ["O", "2a", 0.5242, 0.4701, 0.9998], ["Br", "2a", 0.1995, 0.0412, 0.834], ["Br", "2a", 0.2081, 0.587, 0.6649]], "relaxed_in": "r²SCAN+rVV10", "starting_structure": "a measured one from the Crystallography Open Database"}, "ground_state": {"method": "r²SCAN+rVV10", "program": "dft", "energy_above_hull_meV_per_atom": 210, "magnetic_order": "none"}, "notes_on_the_results": {"notes": ["Electrons, whose edge lies at the zone-boundary point k = (0.5, 0.5, 0): 2.11 mₑ along b, 35.6 at 9° from [10−1] and 85 at 20° from [101], with a harmonic mean of 5.85. Their density-of-states mass, with all bands and valleys, is 8.00 mₑ. At the edge's own wavevector, the next band lies 0.02 eV higher. Among the states within 0.1 eV of the edge, that vertical distance falls to zero.", "Holes, whose edge lies at Γ: 1.82 mₑ along c, 6.96 along b and over 540 normal to the bc plane, with a harmonic mean of 4.31. Their density-of-states mass, with all bands and valleys, is 5.84 mₑ. At the edge's own wavevector, the next band lies 0.20 eV lower. Among the states within 0.1 eV of the edge, that vertical distance falls to about 0.05 eV."], "on_the_method": {"known_error": "We have no test on crystals of molecules or on bands as narrow as its electrons' and holes', whose masses depend strongly on the functional, and whose real carriers often hop as small polarons."}}, "run_times": {"this_property": ["r²SCAN+rVV10 single point with band energies, 6 runs (54 atoms, 18 k-points): from 41 s (bands at 38 k-points) to 4.0 min (bands at 320 k-points) on 16 vCPUs (Intel Xeon), summing to 12 min.", "BoltzTraP2, band interpolation and Boltzmann transport (54 atoms, 6 bands, 399 irreducible k-points): 14 s on 4 vCPUs (AMD EPYC).", "Together these used 3.3 vCPU-hours."]}}